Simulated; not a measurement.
{"formula": "Ag3Au6Ga", "space_group": "P2_1/m", "property": "Mössbauer parameters", "of": {"nucleus": "197Au"}, "method": {"name": "r²SCAN", "program": "dft", "known_error": "Those of linear gold(I) were 11 to 38% too small, and those of square-planar gold(III) up to 1.9 mm/s off, most of all where the measured one is near zero."}, "notes": ["Spin–orbit coupling is left out, which can move the gradients at and beside Au. In our tests it moved some heavy elements' by next to nothing, and Bi's in Bi₂Se₃ by over half.", "Where the asymmetry is near 1, the signs and Vzz's axis say little."], "caution": "Some of these results are doubtful; see the notes after them.", "values": {"sites": {"Au1": {"isomer_shift_mm_per_s": null, "quadrupole_splitting_mm_per_s": -0.52, "Vzz_1e21_V_per_m2": -4.71, "asymmetry": 0.51, "Vzz_axis": "along b"}, "Au2": {"isomer_shift_mm_per_s": null, "quadrupole_splitting_mm_per_s": 1.07, "Vzz_1e21_V_per_m2": 9.08, "asymmetry": 0.83, "Vzz_axis": "at 45° to its shortest bond (to Ga)"}, "Au3": {"isomer_shift_mm_per_s": null, "quadrupole_splitting_mm_per_s": 0.44, "Vzz_1e21_V_per_m2": 3.77, "asymmetry": 0.81, "Vzz_axis": "at 70° to its shortest bond (to Ga)"}, "Au4": {"isomer_shift_mm_per_s": null, "quadrupole_splitting_mm_per_s": -0.65, "Vzz_1e21_V_per_m2": -5.92, "asymmetry": 0.5, "Vzz_axis": "at 78° to its shortest bond (to Ga)"}, "Au5": {"isomer_shift_mm_per_s": null, "quadrupole_splitting_mm_per_s": 0.96, "Vzz_1e21_V_per_m2": 8.26, "asymmetry": 0.77, "Vzz_axis": "at 53° to its shortest bond (to Ga)"}, "Au6": {"isomer_shift_mm_per_s": null, "quadrupole_splitting_mm_per_s": 0.5, "Vzz_1e21_V_per_m2": 4.6, "asymmetry": 0.43, "Vzz_axis": "at 79° to its shortest bond (to Au)"}}}, "structure": {"cell": {"a": 9.178, "b": 4.131, "c": 9.169, "beta": 92.52}, "sites": [["Ag", "2e", 0.0547, 0.25, 0.3997], ["Ag", "2e", 0.2535, 0.25, 0.0186], ["Ag", "2e", 0.841, 0.25, 0.7905], ["Au", "2e", 0.1401, 0.25, 0.7089], ["Au", "2e", 0.3781, 0.25, 0.3371], ["Au", "2e", 0.5492, 0.25, 0.889], ["Au", "2e", 0.6574, 0.25, 0.1843], ["Au", "2e", 0.7498, 0.25, 0.4892], ["Au", "2e", 0.9524, 0.25, 0.0943], ["Ga", "2e", 0.4229, 0.25, 0.6249]], "relaxed_in": "r²SCAN", "starting_structure": "a calculated one from the Alexandria database"}, "ground_state": {"method": "r²SCAN", "program": "dft", "energy_above_hull_meV_per_atom": 29, "magnetic_order": "none"}, "notes_on_the_results": {"notes": ["The parameters are for atoms at rest. Velocities are for the γ ray of 77.3 keV. The splitting has the sign of eQVzz, for the ground level's tabulated quadrupole moment Q of +547 mb (Stone, IAEA, INDC(NDS)-0833, 2021). A site's number counts its element's sites in the structure's order.", "At Au1 the isomer shift comes out as +0.53 mm/s.", "At Au1, a coarser mesh of k-points changes the quadrupole splitting by 0.03 mm/s.", "At Au2 the isomer shift comes out as +1.21 mm/s.", "At Au3 the isomer shift comes out as +0.53 mm/s.", "At Au3, a coarser mesh of k-points changes the quadrupole splitting by 0.03 mm/s.", "At Au4 the isomer shift comes out as +0.06 mm/s.", "At Au4, a coarser mesh of k-points changes the quadrupole splitting by 0.04 mm/s.", "At Au5 the isomer shift comes out as +0.63 mm/s.", "At Au5, a coarser mesh of k-points changes the quadrupole splitting by 0.06 mm/s.", "At Au6 the isomer shift comes out as +0.36 mm/s.", "By Löwdin's projections in the DFT code, Au2's d orbitals hold 9.70 electrons, and dxy + dx²−y² − (dxz + dyz)/2 − dz² is 0.00, with z along the axis of Vzz; Au4's d orbitals hold 9.74 electrons, and dxy + dx²−y² − (dxz + dyz)/2 − dz² is −0.02, with z along the axis of Vzz; Au5's d orbitals hold 9.74 electrons, and dxy + dx²−y² − (dxz + dyz)/2 − dz² is −0.01, with z along the axis of Vzz. These counts move charge from anions to cations, so they compare only between sites with like neighbours, and to about 0.03 electron. A positive imbalance makes Vzz more positive, but uneven p orbitals, which aren't counted, often outweigh it.", "The isomer shift is against a source in Pt, from the density at the nucleus by a straight line that is fitted to the measured shifts of 12 sites. It misses those by nearly a fifth of their range, so the shift isn't given as a value."]}, "run_times": {"this_property": ["r²SCAN single point with electric field gradients (20 atoms, 550 k-points): 45 s on 16 vCPUs (Intel Xeon).", "r²SCAN single point with electric field gradients on a coarser k-mesh as a check (20 atoms, 256 k-points): 64 s on 16 vCPUs (Intel Xeon).", "r²SCAN single point (20 atoms, 256 k-points): 82 s on 16 vCPUs (Intel Xeon).", "Together these used 51 vCPU-minutes."]}}